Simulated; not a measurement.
{"formula": "Sr4Cu2Au5", "space_group": "P2/m", "property": "relaxed structure and formation energy", "method": {"name": "r²SCAN", "program": "dft", "known_error": "On alloys and other crystals with few anions or none in our tests, it missed measured formation enthalpies by 0.05 eV per atom and volumes by 1.5% on average. Its competing phases and elements may have used any of our builds. Put on one zero, their energies agreed within 0.13 meV per atom in nine of ten, but about one magnetic run in fifty ended in another state."}, "notes": ["The values with spin–orbit coupling rest on a further run, with no atom moved. All the others leave it out.", "The hull is built from a list of measured and predicted phases of these elements, in the same method. Most of those were relaxed by a learned potential and then loosely by DFT, which in a few left the potential's cell as it was.", "In our tests the cohesive energies of 22 transition metals missed by 0.4 eV per atom on average, and a compound carries its elements' errors in proportion.", "The states at the Fermi level are averaged over about 0.1 eV.", "A label such as Sr1 counts that element's sites, in the structure's order.", "The formation energy is relative to fcc Sr (ferromagnetic in r²SCAN, unlike the real metal; the moments lower that metal by about 8 meV per Sr atom), fcc Cu and fcc Au.", "Our list of phases has no other structure of this formula, so none was compared."], "values": {"formation_energy_eV_per_atom": -0.592, "energy_above_hull_meV_per_atom": 74, "cohesive_energy_eV_per_atom": 3.51, "band_gap_eV": 0.0, "states_at_fermi_level_per_eV_per_atom": 0.29, "unenhanced_sommerfeld_coefficient_mJ_per_K2_per_mol_of_atoms": 0.69, "density_g_per_cm3": 8.79, "volume_Å3_per_atom": 25.13, "magnetic_order": "none", "formation_energy_with_spin_orbit_eV_per_atom": -0.584, "band_gap_with_spin_orbit_eV": 0.0, "states_at_fermi_level_with_spin_orbit_per_eV_per_atom": 0.31, "dimensions_of_bonding": 3, "is_polar": false, "nearest_neighbours_Å": {"Cu–Cu": 2.37, "Cu–Au": 2.56, "Au–Au": 2.81, "Sr–Au": 3.16}, "neighbours": {"Sr1": "6 Au (2 at 3.20, 2 at 3.26 and 2 at 3.35 Å) and 4 Cu (2 at 3.25 and 2 at 3.35 Å)", "Sr2": "8 Au at 3.16 to 3.38 Å and 2 Cu at 3.26 Å", "Cu": "1 Cu at 2.37 Å, 2 Au at 2.56 Å and 6 Sr (2 at 3.25, 2 at 3.26 and 2 at 3.35 Å)", "Au1": "4 Au (2 at 2.99 and 2 at 3.22 Å) and 4 Sr at 3.20 Å", "Au2": "1 Cu at 2.56 Å, 2 Au at 2.81 and 3.22 Å and 6 Sr (2 at 3.16, 2 at 3.26 and 2 at 3.35 Å)", "Au3": "1 Cu at 2.56 Å, 2 Au at 2.98 and 2.99 Å and 6 Sr (2 at 3.18, 2 at 3.20 and 2 at 3.38 Å)"}, "lowest_mixture_of_other_formulas": [{"formula": "Sr3Au4", "space_group": "Immm", "share_of_atoms": 0.636, "formation_energy_eV_per_atom": -0.812, "structure_is_by_analogy": true}, {"formula": "SrAu", "space_group": "P2_1/m", "share_of_atoms": 0.182, "formation_energy_eV_per_atom": -0.822, "structure_is_from": "the Materials Project"}, {"formula": "Cu", "share_of_atoms": 0.182}], "energy_above_that_mixture_meV_per_atom": 74}, "structure": {"cell": {"a": 7.497, "b": 4.24, "c": 8.699, "beta": 91.73}, "sites": [["Sr", "2m", 0.2361, 0, 0.3737], ["Sr", "2m", 0.2746, 0, 0.8671], ["Cu", "2n", 0.4347, 0.5, 0.6223], ["Au", "1b", 0, 0.5, 0], ["Au", "2n", 0.0948, 0.5, 0.6415], ["Au", "2n", 0.3738, 0.5, 0.1289]], "relaxed_in": "r²SCAN", "before_relaxation": {"source": "a calculated one from the Alexandria database", "space_group": "P2/m", "cell": {"a": 7.493, "b": 4.378, "c": 8.66, "beta": 90.93}, "sites": [["Sr", "2m", 0.2406, 0, 0.3796], ["Sr", "2m", 0.2754, 0, 0.8685], ["Cu", "2n", 0.4283, 0.5, 0.6229], ["Au", "1b", 0, 0.5, 0], ["Au", "2n", 0.0826, 0.5, 0.6512], ["Au", "2n", 0.3714, 0.5, 0.1299]]}}, "notes_on_the_results": {"notes": ["DFT reaches this structure both by itself and after a learned potential has taken the relaxation's first steps. No distortion of lower symmetry was looked for, except any that an order of spins or orbitals brings, so the crystal may be unstable against one.", "No lower state came from starting with parallel spins."]}, "run_times": {"relaxation_and_ground_state": ["The learned potential PET-MAD, first guess at the structure, which DFT may not use (11 atoms): 9 s on 4 vCPUs (AMD EPYC).", "r²SCAN single point, 3 runs (11 atoms): from 12 s (120 k-points, light settings) to 22 s (36 k-points, spin-polarised) on 4 vCPUs, summing to 55 s.", "r²SCAN single point, 3 runs (11 atoms): from 8 s (120 k-points, spin-polarised, light settings) to 9 s (320 k-points) on 16 vCPUs (AMD EPYC), summing to 26 s.", "r²SCAN relaxation, 2 runs (11 atoms): 8 s (48 k-points, 4 steps) and 16 s (140 k-points, 5 steps) on 16 vCPUs (AMD EPYC).", "r²SCAN single point with band energies (11 atoms, 168 k-points, bands at 251 k-points): 20 s on 16 vCPUs (Intel Xeon).", "r²SCAN single point with density of states (11 atoms, 72 k-points, 576-point k-mesh for the density of states): 13 s on 16 vCPUs (AMD EPYC).", "r²SCAN+SOC single point with density of states (11 atoms, 72 k-points, 576-point k-mesh for the density of states): 42 s on 16 vCPUs (AMD EPYC).", "Together these used 38 vCPU-minutes."]}}